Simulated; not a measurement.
{"formula": "Sc4NiRu2Sn", "space_group": "R-3m", "property": "relaxed structure and formation energy", "method": {"name": "r²SCAN", "program": "dft", "known_error": "On magnetic metals in our tests, it missed measured formation enthalpies by 0.08 eV per atom and volumes by 2% on average. Its competing phases and elements may have used any of our builds. Put on one zero, their energies agreed within 0.13 meV per atom in nine of ten, but about one magnetic run in fifty ended in another state."}, "notes": ["A learned potential took the relaxation's first steps, and DFT finished it. No distortion of lower symmetry was looked for, except any that an order of spins or orbitals brings, so the crystal may be unstable against one.", "The values with spin–orbit coupling rest on a further run, with no atom moved and the spins started along c. All the others leave it out.", "The hull is built from a list of measured and predicted phases of these elements, in the same method. Most of those were relaxed by a learned potential and then loosely by DFT, which in a few left the potential's cell as it was.", "In our tests the cohesive energies of 22 transition metals missed by 0.4 eV per atom on average, and a compound carries its elements' errors in proportion.", "The states at the Fermi level are averaged over about 0.1 eV.", "A label such as Sc1 counts that element's sites, in the structure's order.", "Our list of phases has no other structure of this formula, so none was compared.", "r²SCAN puts grey tin, the reference for Sn, about 0.1 eV per atom too far below white tin, the metal (against the real difference in Mehl et al., arXiv:2010.07168). So a metal's formation energy can be about 0.1 eV too high for each Sn atom, as our fit to measured intermetallics also finds, with a wide scatter. That changes its energy above the hull only where elemental Sn is a competing phase."], "caution": "Some of these results are doubtful; see the notes after them.", "values": {"formation_energy_eV_per_atom": -0.569, "energy_above_hull_meV_per_atom": 67, "cohesive_energy_eV_per_atom": 5.15, "band_gap_eV": 0.0, "states_at_fermi_level_per_eV_per_atom": 0.4, "unenhanced_sommerfeld_coefficient_mJ_per_K2_per_mol_of_atoms": 0.94, "density_g_per_cm3": 6.61, "volume_Å3_per_atom": 17.55, "magnetic_order": "ferromagnetic", "kind_of_order_is_decided_in_this_method": false, "net_moment_μB_per_formula_unit": 0.72, "formation_energy_with_spin_orbit_eV_per_atom": -0.568, "band_gap_with_spin_orbit_eV": 0.0, "states_at_fermi_level_with_spin_orbit_per_eV_per_atom": 0.4, "dimensions_of_bonding": 3, "is_polar": false, "nearest_neighbours_Å": {"Sc–Ni": 2.66, "Sc–Ru": 2.73, "Sc–Sn": 2.9}, "neighbours": {"Sc1": "1 Ni at 2.66 Å, 4 Ru (3 at 2.77 and 1 at 3.02 Å), 3 Sn at 2.90 Å and 6 Sc (3 at 3.24 and 3 at 3.51 Å)", "Sc2": "4 Ru (1 at 2.73 and 3 at 2.88 Å), 3 Ni at 2.79 Å, 1 Sn at 2.98 Å and 6 Sc (3 at 3.13 and 3 at 3.24 Å)", "Ni": "8 Sc (2 at 2.66 and 6 at 2.79 Å) [cube]", "Ru": "8 Sc at 2.73 to 3.02 Å, 3 Sn at 3.27 Å and 3 Ni at 3.28 Å", "Sn": "8 Sc (6 at 2.90 and 2 at 2.98 Å) and 6 Ru at 3.27 Å"}, "lowest_mixture_of_other_formulas": [{"formula": "Sc6Ru5Sn", "space_group": "Immm", "share_of_atoms": 0.398, "formation_energy_eV_per_atom": -0.632, "structure_is_from": "Alexandria"}, {"formula": "Sc2NiRu", "space_group": "P4/mmm", "share_of_atoms": 0.337, "formation_energy_eV_per_atom": -0.584, "structure_is_from": "OQMD"}, {"formula": "Sc5Sn3", "space_group": "P6_3/mcm", "share_of_atoms": 0.163, "formation_energy_eV_per_atom": -0.753, "structure_is_from": "the Materials Project"}, {"formula": "Sc3Ni4Sn3", "space_group": "P3m1", "share_of_atoms": 0.102, "formation_energy_eV_per_atom": -0.634, "structure_is_from": "our own calculations"}], "energy_above_that_mixture_meV_per_atom": 67}, "structure": {"cell": {"a": 4.621, "c": 22.778}, "sites": [["Sc", "6c", 0, 0, 0.1167], ["Sc", "6c", 0, 0, 0.3692], ["Ni", "3a", 0, 0, 0], ["Ru", "6c", 0, 0, 0.2494], ["Sn", "3b", 0, 0, 0.5]], "relaxed_in": "r²SCAN", "before_relaxation": {"source": "a calculated one from the Alexandria database", "space_group": "R-3m", "cell": {"a": 4.644, "c": 22.938}, "sites": [["Sc", "6c", 0, 0, 0.1164], ["Sc", "6c", 0, 0, 0.3691], ["Ni", "3a", 0, 0, 0], ["Ru", "6c", 0, 0, 0.2497], ["Sn", "3b", 0, 0, 0.5]]}}, "notes_on_the_results": {"notes": ["The formation energy is relative to hcp Sc (ferromagnetic in r²SCAN, unlike the real metal; the moments lower that metal by about 40 meV per Sc atom), ferromagnetic fcc Ni, hcp Ru and grey Sn.", "The magnetic order is undecided, since the lowest states are too close to rank with confidence. DFT often gives a metal weak moments that the real one lacks, so this one's may not be real."]}, "run_times": {"relaxation_and_ground_state": ["The learned potential PET-OMat, first guess at the structure, which DFT may not use (8 atoms): 9 s on 4 vCPUs (AMD EPYC).", "r²SCAN single point, 8 runs: from 8 s (8 atoms, 256 k-points, light settings) to 38 s (16 atoms, 128 k-points, spin-polarised, light settings) on 4 vCPUs (AMD EPYC), summing to 2.7 min.", "r²SCAN single point, 6 runs (spin-polarised): from 12 s (8 atoms, 784 k-points) to 58 s (16 atoms, 392 k-points) on 16 vCPUs (AMD EPYC), summing to 2.4 min.", "r²SCAN relaxation (8 atoms, 256 k-points, spin-polarised, 4 steps): 12 s on 16 vCPUs (AMD EPYC).", "r²SCAN single point with band energies (8 atoms, 784 k-points, bands at 154 k-points, spin-polarised): 21 s on 16 vCPUs (AMD EPYC).", "r²SCAN single point with density of states (8 atoms, 196 k-points, 1,568-point k-mesh for the density of states, spin-polarised): 13 s on 16 vCPUs (AMD EPYC).", "r²SCAN+SOC single point with density of states (8 atoms, 196 k-points, 1,568-point k-mesh for the density of states): 33 s on 16 vCPUs (AMD EPYC).", "Together these used 71 vCPU-minutes."]}}